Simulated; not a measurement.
{"material": "amorphous SiO₂/largely crystalline HfO₂ with an oxide layer of 75% Sr and 25% Mo", "family": "dipole layers between amorphous silica and largely crystalline hafnia", "design": {"dopant": "Sr", "codopant": "Mo", "share": 25}, "added_cations_1e14_per_cm2": {"Mo": 1.81, "Sr": 5.44}, "method": "Learned potentials made this structure. NEP89 quenched the two films, and PET-MAD relaxed them, and then, with every mass set to 25 u, melted the middle of the stack at 5000 K, held it at 3200 K for 4.5 ps, cooled it to 1400 K in 9 ps and then to 100 K, and relaxed it. r²SCAN at 500 eV (PAW, Γ point, dipole correction) then relaxed it for up to 12 steps, towards 0.12 eV/Å. Atoms tagged 0 stayed where the potentials put them, and those tagged 2 moved as one body. The undoped stacks' and crystalline oxides' values were calculated beforehand in the DFT code, with the same PAW files. A threshold shift is the vacuum step of a blank, which is the same stack with a layer of HfO₂, less this stack's.", "check_against_measurements": "This method missed its check: for six elements, differences between mean shifts were 0.32 V off, where 0.25 was allowed and predicting no change gives 0.44. That supports a large change's direction, and not its size. The other quantities are unchecked. No measured shift was compared for Mo. Measured with Sr alone, in other stacks: the most negative of five caps of unknown dose (Kirsch et al., Applied Physics Letters, 2008), whose shifts were 0.25 to 0.6 V in size (Sivasubramani et al., VLSI Symposium 2007).", "limits": "There is no silicon channel, gate metal or fixed charge, and the layer was put at the interface by hand. The potentials have no explicit long-range electrostatics. PET-MAD's energies favour large dipoles more than r²SCAN's do, so it probably exaggerates differences between layers. The slab's free faces can set its gap. The melt's height is fixed by an assumed volume for each oxide, which the added thickness mostly repeats.", "note": "This is one small glass. Its step scatters from glass to glass by 0.6 to 1.2 V, depending on the layer, so only the mean of many is a prediction. A state's shares are as the DFT code divides it among the atoms, and another division would give other shares.", "zero_of_the_shifts": "The blank only adds HfO₂ to HfO₂, which should shift nothing, yet its vacuum step lies 0.26 ± 0.05 V from that of the stack with no layer, for an unknown cause. So the zero of these shifts is unsure by about that much, and those from the blank were mostly more negative than the measured ones.", "threshold_shift_of_all_cells_V": {"mean": -0.851, "standard_error": 0.081, "cells": 127, "mean_from_the_stack_with_no_layer": -0.588}, "r2SCAN": {"vacuum_step_hafnia_less_silica_eV": -0.1, "slab_gap_eV": 2.721, "highest_filled_state_shares": {"O": 0.96, "Si": 0.0, "Hf": 0.04, "Sr": 0.0, "Mo": 0.0}, "lowest_empty_state_shares": {"O": 0.4, "Si": 0.0, "Hf": 0.03, "Sr": 0.01, "Mo": 0.55}, "threshold_shift_V": -1.282, "largest_force_left_eV_per_angstrom": 0.47, "dopants": {"Mo": {"effective_coordination_number": 4.19, "oxygen_bond_angstrom": 1.815, "share_of_its_oxygens_on_Si": 0.22, "share_of_its_oxygens_on_Hf": 0.33}, "Sr": {"effective_coordination_number": 5.74, "oxygen_bond_angstrom": 2.56, "share_of_its_oxygens_on_Si": 0.22, "share_of_its_oxygens_on_Hf": 0.7}}, "Si_O_Si_bridges": 45, "oxygens_on_one_Si": 6, "O_O_bonds": 0}, "structure_from_the_learned_potentials": {"cell_angstrom": [10.5, 10.5, 29.0], "elements": "O O O O O O O O Si O Si O O O Si O Si O O Si O Si O O Si Si Si O O O Si O O O Si O Si O O O Si O O O O O O O O Si Si Si Si O Si O O O O Si O O Si O Si O Si O O O Si Si Hf O O Hf Hf O O O O Hf O O O O O Hf O Hf O O O O Hf O O Hf O Hf O Hf O O O O O O Hf O O O O Hf Hf Hf O Hf O O Hf O O O Hf O Hf O O O Hf Hf O O Hf O Hf O O O Hf O Hf O O O O O O Sr O O O Sr O Mo Sr Mo Sr O Sr Sr O O", "tags": "00101010110110110010100000011110010101010110100010100010111100111010101121212222121221211112112121121212221122221211212211212212212211211112121111111111111111111111", "positions_angstrom": [[5.346, 7.885, 5.387], [6.791, 5.822, 5.788], [8.143, 8.204, 11.733], [0.037, 2.566, 6.603], [6.064, 5.716, 12.208], [3.437, 4.273, 8.022], [8.762, 5.63, 12.054], [1.665, 0.792, 5.635], [5.302, 10.403, 12.839], [7.46, 1.882, 10.271], [1.586, 2.216, 6.397], [7.349, 4.808, 9.949], [1.298, 9.372, 10.337], [2.336, 8.826, 7.134], [7.894, 0.542, 9.427], [1.7, 3.48, 9.778], [7.77, 0.373, 6.236], [4.191, 5.452, 5.764], [7.595, 3.473, 12.33], [1.474, 7.513, 7.61], [5.283, 2.901, 11.68], [8.383, 5.905, 6.057], [7.542, 0.557, 7.832], [5.347, 9.317, 7.584], [9.937, 8.491, 5.847], [5.214, 8.133, 8.698], [2.143, 9.734, 5.772], [10.489, 3.535, 11.774], [6.933, 9.991, 10.163], [3.877, 8.588, 9.509], [0.129, 10.351, 10.829], [5.153, 6.782, 7.783], [8.458, 3.424, 7.923], [2.682, 2.881, 12.015], [2.932, 2.97, 8.837], [4.088, 0.569, 11.962], [5.375, 6.476, 6.186], [8.058, 9.18, 14.196], [8.534, 5.994, 7.682], [0.817, 5.808, 12.295], [9.028, 3.075, 6.425], [6.588, 0.949, 12.715], [9.873, 5.086, 9.76], [8.937, 9.77, 5.937], [10.072, 7.688, 13.605], [9.098, 7.178, 5.311], [3.725, 9.862, 5.332], [1.899, 6.135, 6.83], [9.454, 0.138, 9.714], [8.52, 4.809, 8.793], [6.765, 8.645, 11.035], [2.922, 4.879, 6.591], [5.168, 9.394, 5.955], [10.449, 7.977, 7.302], [9.036, 8.784, 12.974], [0.84, 8.941, 5.068], [6.274, 7.665, 9.849], [9.941, 9.943, 12.258], [1.041, 7.376, 15.794], [1.249, 2.775, 11.173], [6.382, 10.398, 5.522], [2.355, 1.893, 7.784], [2.464, 8.2, 10.272], [3.915, 2.107, 9.762], [6.79, 2.238, 11.713], [8.192, 1.866, 5.728], [3.954, 2.054, 11.38], [2.261, 3.598, 5.8], [1.759, 7.189, 9.164], [8.988, 4.465, 5.573], [10.133, 5.1, 11.396], [7.321, 4.986, 11.617], [4.023, 2.471, 23.506], [4.01, 2.5, 14.797], [2.734, 4.224, 23.876], [5.634, 7.78, 18.522], [1.357, 4.223, 22.407], [0.235, 9.473, 22.11], [8.015, 5.966, 21.916], [8.009, 9.468, 21.915], [9.385, 2.891, 18.029], [4.019, 9.471, 23.507], [6.957, 6.105, 18.348], [5.488, 5.972, 22.109], [5.173, 7.721, 23.928], [6.914, 4.316, 20.219], [2.761, 9.471, 21.924], [5.779, 4.414, 18.469], [6.691, 2.464, 18.429], [0.274, 4.237, 18.704], [2.811, 7.595, 11.681], [7.979, 7.72, 23.868], [6.835, 0.702, 20.294], [6.006, 4.303, 16.509], [1.356, 7.724, 22.408], [6.916, 7.742, 20.268], [2.728, 0.721, 23.878], [2.803, 9.399, 19.715], [1.614, 5.857, 18.157], [4.025, 5.971, 23.504], [9.315, 0.693, 19.64], [6.608, 4.222, 22.402], [1.623, 0.683, 20.188], [10.42, 7.724, 23.932], [5.175, 4.222, 23.929], [2.731, 7.724, 23.88], [8.819, 0.501, 16.401], [1.625, 4.233, 20.308], [9.268, 9.471, 23.499], [2.765, 5.975, 21.923], [0.237, 2.473, 22.11], [5.484, 9.473, 22.112], [4.351, 6.133, 18.062], [9.27, 2.472, 23.5], [5.619, 0.653, 18.58], [7.663, 9.479, 16.155], [5.171, 0.722, 23.931], [2.8, 2.393, 19.781], [7.978, 0.724, 23.864], [10.418, 0.722, 23.928], [0.188, 7.531, 17.821], [7.004, 9.541, 18.332], [7.981, 4.224, 23.877], [6.044, 7.966, 16.452], [6.601, 0.723, 22.399], [8.012, 2.48, 21.916], [8.293, 9.528, 19.903], [0.24, 5.974, 22.115], [10.422, 4.22, 23.93], [4.041, 4.036, 19.445], [1.354, 0.723, 22.406], [9.269, 5.97, 23.502], [4.195, 1.91, 17.433], [9.55, 5.757, 18.068], [6.604, 7.723, 22.398], [1.656, 7.643, 20.28], [2.946, 6.06, 19.749], [1.691, 2.84, 18.092], [9.062, 8.166, 16.791], [2.763, 2.469, 21.925], [8.341, 6.048, 19.823], [5.485, 2.473, 22.111], [8.273, 2.476, 19.766], [9.423, 4.251, 20.204], [5.682, 8.972, 12.207], [4.1, 0.813, 19.868], [2.481, 5.773, 14.419], [10.188, 5.162, 14.928], [6.024, 0.585, 16.375], [3.232, 4.346, 16.48], [4.759, 10.23, 14.356], [0.918, 1.235, 11.069], [4.136, 7.748, 19.984], [3.436, 8.331, 15.969], [1.521, 9.063, 18.104], [4.214, 1.088, 15.77], [7.638, 6.177, 15.973], [0.736, 6.352, 14.251], [0.343, 0.779, 17.678], [4.331, 9.444, 18.136], [3.7, 5.549, 12.187], [7.708, 2.51, 16.133], [9.453, 7.887, 19.541], [2.684, 0.236, 15.914]]}, "structure_after_r2SCAN": {"cell_angstrom": [10.5, 10.5, 29.0], "elements": "O O O O O O O O Si O Si O O O Si O Si O O Si O Si O O Si Si Si O O O Si O O O Si O Si O O O Si O O O O O O O O Si Si Si Si O Si O O O O Si O O Si O Si O Si O O O Si Si Hf O O Hf Hf O O O O Hf O O O O O Hf O Hf O O O O Hf O O Hf O Hf O Hf O O O O O O Hf O O O O Hf Hf Hf O Hf O O Hf O O O Hf O Hf O O O Hf Hf O O Hf O Hf O O O Hf O Hf O O O O O O Sr O O O Sr O Mo Sr Mo Sr O Sr Sr O O", "tags": "00101010110110110010100000011110010101010110100010100010111100111010101121212222121221211112112121121212221122221211212211212212212211211112121111111111111111111111", "positions_angstrom": [[5.346, 7.885, 5.387], [6.791, 5.822, 5.788], [8.487, 8.037, 11.356], [0.037, 2.566, 6.603], [6.507, 5.903, 12.379], [3.437, 4.273, 8.022], [9.129, 5.6, 12.038], [1.665, 0.792, 5.635], [5.641, 10.438, 12.566], [7.723, 2.024, 10.143], [1.586, 2.216, 6.397], [7.407, 4.92, 10.002], [1.43, 9.518, 10.011], [2.336, 8.826, 7.134], [8.178, 0.706, 9.307], [1.782, 3.524, 9.807], [7.77, 0.373, 6.236], [4.191, 5.452, 5.764], [7.803, 3.53, 12.313], [1.474, 7.513, 7.61], [5.542, 3.011, 11.412], [8.383, 5.905, 6.057], [7.542, 0.557, 7.832], [5.347, 9.317, 7.584], [9.937, 8.491, 5.847], [5.214, 8.133, 8.698], [2.143, 9.734, 5.772], [10.654, 3.487, 11.824], [7.444, 10.05, 10.114], [3.95, 8.392, 9.646], [0.35, 10.589, 10.508], [5.153, 6.782, 7.783], [8.458, 3.424, 7.923], [2.958, 2.916, 11.998], [2.932, 2.97, 8.837], [4.43, 0.6, 11.692], [5.375, 6.476, 6.186], [8.625, 8.977, 13.793], [8.534, 5.994, 7.682], [1.319, 5.716, 11.647], [9.028, 3.075, 6.425], [6.885, 1.016, 12.489], [9.92, 4.94, 9.665], [8.937, 9.77, 5.937], [10.695, 7.82, 12.76], [9.098, 7.178, 5.311], [3.725, 9.862, 5.332], [1.899, 6.135, 6.83], [9.798, 0.528, 9.332], [8.52, 4.809, 8.793], [7.128, 8.664, 10.814], [2.922, 4.879, 6.591], [5.168, 9.394, 5.955], [10.449, 7.977, 7.302], [9.471, 8.768, 12.452], [0.84, 8.941, 5.068], [6.43, 7.759, 9.684], [9.959, 10.149, 11.772], [1.602, 7.85, 15.001], [1.488, 2.834, 11.251], [6.382, 10.398, 5.522], [2.355, 1.893, 7.784], [2.417, 8.258, 10.259], [4.007, 2.146, 9.665], [7.025, 2.339, 11.565], [8.192, 1.866, 5.728], [4.196, 2.129, 11.271], [2.261, 3.598, 5.8], [1.769, 7.198, 9.172], [8.988, 4.465, 5.573], [10.442, 5.039, 11.239], [7.636, 5.073, 11.654], [4.815, 2.879, 22.532], [4.801, 2.68, 14.094], [3.526, 4.632, 22.902], [6.392, 8.178, 17.652], [2.15, 4.631, 21.432], [1.028, 9.882, 21.136], [8.807, 6.375, 20.942], [8.802, 9.876, 20.941], [10.106, 3.317, 17.02], [4.812, 9.879, 22.533], [7.721, 6.481, 17.332], [6.281, 6.38, 21.134], [5.966, 8.13, 22.953], [7.683, 4.724, 19.263], [3.554, 9.88, 20.95], [6.516, 4.829, 17.542], [7.438, 2.894, 17.486], [1.011, 4.651, 17.692], [2.716, 7.87, 11.779], [8.772, 8.128, 22.894], [7.692, 1.147, 19.367], [6.53, 4.667, 15.567], [2.149, 8.132, 21.434], [7.692, 8.12, 19.298], [3.521, 1.13, 22.904], [3.631, 9.887, 18.795], [2.435, 6.275, 17.193], [4.818, 6.379, 22.53], [10.092, 1.074, 18.603], [7.401, 4.631, 21.427], [2.394, 1.118, 19.218], [11.212, 8.132, 22.957], [5.968, 4.63, 22.955], [3.524, 8.132, 22.906], [9.465, 1.012, 15.121], [2.375, 4.624, 19.311], [10.06, 9.879, 22.525], [3.557, 6.383, 20.949], [1.03, 2.882, 21.136], [6.276, 9.882, 21.137], [5.106, 6.56, 17.144], [10.062, 2.881, 22.526], [6.383, 1.107, 17.803], [8.417, 9.957, 15.534], [5.964, 1.131, 22.957], [3.542, 2.792, 18.775], [8.77, 1.132, 22.89], [11.21, 1.131, 22.954], [1.054, 8.025, 17.411], [7.672, 9.982, 17.522], [8.773, 4.633, 22.903], [6.741, 8.426, 15.663], [7.393, 1.132, 21.425], [8.804, 2.889, 20.942], [9.148, 9.874, 18.909], [1.033, 6.383, 21.141], [11.215, 4.629, 22.956], [4.803, 4.481, 18.557], [2.147, 1.131, 21.432], [10.062, 6.379, 22.528], [4.822, 2.325, 16.815], [10.364, 6.289, 17.214], [7.396, 8.131, 21.424], [2.352, 8.023, 19.222], [3.733, 6.426, 18.792], [2.406, 3.248, 17.09], [10.015, 9.258, 16.658], [3.556, 2.878, 20.95], [9.077, 6.396, 18.869], [6.278, 2.882, 21.137], [9.063, 2.867, 18.779], [10.196, 4.615, 19.222], [6.051, 8.989, 11.981], [4.892, 1.208, 19.106], [3.304, 6.197, 13.738], [11.126, 5.48, 14.271], [6.715, 0.998, 15.608], [3.959, 4.652, 15.574], [5.14, 10.231, 14.049], [1.267, 1.28, 11.013], [4.87, 8.162, 19.07], [4.005, 8.557, 15.375], [2.417, 9.532, 17.19], [4.824, 1.374, 15.216], [7.734, 6.588, 14.651], [1.533, 6.761, 13.572], [0.976, 1.118, 16.552], [5.084, 9.94, 17.255], [4.226, 5.917, 11.52], [8.332, 2.988, 15.065], [10.271, 8.167, 19.035], [3.189, 0.768, 15.236]]}, "run_times": ["melt and quench of 2 cells with the learned potential PET-MAD, 64 runs (164 atoms): 2,013 to 4,847 s each on 4 vCPUs (AMD EPYC, Intel Xeon).", "r²SCAN relaxation, 128 runs (164 atoms): 104 to 1,006 s each on 16 vCPUs (AMD EPYC, Intel Xeon).", "HSE06 single point, 4 runs (164 atoms): 482 to 941 s each on 16 vCPUs (AMD EPYC, Intel Xeon)."]}